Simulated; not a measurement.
{"formula": "Mg6RuTe2", "space_group": "P-62m", "property": "electric field gradients and quadrupole couplings", "method": {"name": "r²SCAN", "program": "dft", "known_error": "In our tests on 74 crystals, none a known magnet or with a U, 83 quadrupole couplings lay typically 10% from the measured ones, but small ones can be far off, and in four salts with nearly degenerate d orbitals Fe's Mössbauer splittings were mostly 1.6 to 3 times too large."}, "notes": ["The gradients are for atoms at rest. Vzz is the tensor's principal value of largest size. A coupling is the size of eQVzz/h, for the isotope's tabulated quadrupole moment Q (Stone, IAEA, INDC(NDS)-0833, 2021). A site's number counts its element's sites in the structure's order.", "Spin–orbit coupling is left out, which can move the gradients at and beside Te. In our tests it moved some heavy elements' by next to nothing, and Bi's in Bi₂Se₃ by over half.", "The gradients are those of the magnetic state, whose order, uneven filling of the orbitals or slight distortion can give a site a gradient or an asymmetry that the structure's symmetry forbids. Where it makes a site's atoms differ, the largest is given. An NQR line leaves out the hyperfine field of that order, which would split it.", "The remaining notes are on the crystal's structure and ground state.", "The magnetic orders were compared without spin–orbit coupling, which is strong on Ru, and can change which is lowest.", "r²SCAN can give a metal moments that are too large, or that the real one lacks, and can choose the wrong order."], "caution": "Some of these results are doubtful; see the notes after them.", "structure": {"cell": {"a": 7.679, "c": 3.982}, "sites": [["Mg", "3f", 0.35, 0, 0], ["Mg", "3g", 0.7663, 0, 0.5], ["Ru", "1a", 0, 0, 0], ["Te", "2d", "1/3", "2/3", 0.5]], "relaxed_in": "r²SCAN", "starting_structure": "a calculated one from the Alexandria database"}, "values": {"sites": {"Mg1": {"Vzz_1e21_V_per_m2": -1.37, "asymmetry": 0.28, "Vzz_axis": "at right angles to c (towards a neighbouring Ru)", "isotope": "25Mg", "quadrupole_coupling_size_MHz": 6.6, "highest_NQR_line_MHz": 1.95}, "Mg2": {"Vzz_1e21_V_per_m2": -1.34, "asymmetry": 0.63, "Vzz_axis": "along c", "isotope": "25Mg", "quadrupole_coupling_size_MHz": 6.46, "highest_NQR_line_MHz": 1.82}, "Ru": {"Vzz_1e21_V_per_m2": 14.5, "asymmetry": 0.0, "isotope": "101Ru", "quadrupole_coupling_size_MHz": 161, "highest_NQR_line_MHz": 48.4}, "Te": {"Vzz_1e21_V_per_m2": -11.9, "asymmetry": 0.0}}}, "ground_state": {"method": "r²SCAN", "program": "dft", "energy_above_hull_meV_per_atom": 119, "magnetic_order": "ferromagnetic", "kind_of_order_is_decided_in_this_method": false}, "notes_on_the_results": {"notes": ["At Ru and Te, a coarser mesh of k-points may change the gradient by up to a quarter, or by 0.04 × 10²¹ V/m² where it is small.", "The remaining notes are on the crystal's structure and ground state.", "The magnetic order is undecided, since the lowest states are too close to rank with confidence."]}, "run_times": {"this_property": ["r²SCAN single point with electric field gradients, 2 runs (9 atoms, spin-polarised): 44 s (2,541 k-points) and 1.8 min (1,296 k-points) on 16 vCPUs."]}}